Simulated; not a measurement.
{"formula": "Mn2NiAl", "space_group": "I-4m2", "property": "plasma frequency and Fermi velocity", "method": {"name": "r²SCAN", "program": "The DFT code and BoltzTraP2 26.3.1", "known_error": "In our tests on 28 metals, its plasma frequencies missed the measured ones by 13% in the median and were mostly too high, most of all in the magnets Fe and FeSn, at 1.7 and 2.6 times the measured."}, "notes": ["BoltzTraP2 interpolated the bands from 338 irreducible k-points. The sums over the Fermi surface are at 300 K, without spin–orbit coupling. The plasma frequency is Drude's, unscreened. All electrons are taken to have one mean free path λ, which isn't calculated. Correlations that make electrons heavier are left out.", "These are the figures of the magnetic order that is given, and can change much with that order.", "The remaining notes are on the crystal's structure and ground state.", "r²SCAN can give a metal moments that are too large, or that the real one lacks, and can choose the wrong order.", "r²SCAN's large moments on Mn made several metals' volumes over 5% too large in our tests."], "structure": {"cell": {"a": 3.851, "c": 6.821}, "sites": [["Mn", "2a", 0, 0, 0], ["Mn", "2c", 0, 0.5, 0.25], ["Ni", "2b", 0, 0, 0.5], ["Al", "2d", 0, 0.5, 0.75]], "relaxed_in": "r²SCAN", "starting_structure": "a calculated one from the Alexandria database"}, "values": {"plasma_frequency_eV": 2.45, "rms_fermi_velocity_1e5_m_per_s": 2.93, "resistivity_times_mean_free_path_1e-16_ohm_m2": 26.5, "lowest_plasma_frequency_eV": 2.44, "highest_plasma_frequency_eV": 2.46, "resistivity_times_mean_free_path_along_best_axis_1e-16_ohm_m2": 26.2, "resistivity_times_mean_free_path_along_worst_axis_1e-16_ohm_m2": 27.1, "spin_polarisation_of_current_percent": 21}, "ground_state": {"method": "r²SCAN", "program": "dft", "energy_above_hull_meV_per_atom": 31, "magnetic_order": "ferrimagnetic"}, "notes_on_the_results": {"notes": ["The plasma frequency is 2.44 eV in the ab plane and 2.46 along c, with a root mean square of 2.45.", "The resistivity times λ is 26.2 × 10⁻¹⁶ Ω m² in the ab plane and 27.1 along c, with a harmonic mean of 26.5.", "The mean plasma frequency is 1.90 eV for the majority spin and 1.54 eV for the minority spin, which add in squares. In these sums the two spins have 0.20 and 0.14 states per eV and atom, with root-mean-square velocities of 2.97 and 2.87 × 10⁵ m/s. With one relaxation time, the current's spin polarisation is 21%, in favour of the majority spin.", "The remaining notes are on the crystal's structure and ground state.", "The crystal lies 31 meV per atom above another structure of this formula, one from our own calculations in space group P4/nmm."]}, "run_times": {"this_property": ["r²SCAN single point with band energies, 3 runs (4 atoms, 4,500 k-points, spin-polarised): from 14 s (bands at 163 k-points) to 16 s (bands at 320 k-points) on 16 vCPUs (AMD EPYC), summing to 44 s.", "BoltzTraP2, band interpolation and Boltzmann transport, 2 runs (4 atoms, 10 bands): 9 s (163 irreducible k-points) and 11 s (338 irreducible k-points) on 4 vCPUs (AMD EPYC).", "Together these used 13 vCPU-minutes."]}}